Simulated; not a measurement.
{"material": "amorphous SiO₂/largely crystalline HfO₂ with an oxide layer of Gd, at 3.6×10¹⁴ cations/cm²", "family": "thinner and thicker dipole layers between amorphous silica and largely crystalline hafnia", "design": {"dopant": "Gd", "codopant": null, "share": 50, "cations": 4}, "added_cations_1e14_per_cm2": {"Gd": 3.63}, "method": "Learned potentials made this structure. NEP89 quenched the two films, and PET-MAD relaxed them, and then, with every mass set to 25 u, melted the middle of the stack at 5000 K, held it at 3200 K for 4.5 ps, cooled it to 1400 K in 9 ps and then to 100 K, and relaxed it. r²SCAN in VASP at 420 eV (PAW, Γ point, dipole correction) then relaxed it for up to 12 steps, towards 0.12 eV/Å. Atoms tagged 0 stayed where the potentials put them, and those tagged 2 moved as one body. A threshold shift is the vacuum step of a blank, which is the same stack with a layer of HfO₂, less this stack's. The learned potential is poor for open 4f shells, so it melted Y in place of Gd, and only the DFT relaxation tells the two apart. There Gd is trivalent, with its 4f electrons held in the core, so their levels are left out of the gap. Our DFT code has no PAW file of Eu, Gd or Yb with 4f in the core, so VASP calculated these cells. The undoped ones are our DFT code's. The blank's layer has as many cations as this one. What HSE06 adds to the blank is taken from a blank with eight. No cell was tested for whether bonds still join the silica to the hafnia.", "check_against_measurements": "At this dose the method failed its check. With La, Al and Y, mean shifts from the blank were 0.165 V off, where predicting no shift gives 0.166, though the three came out in the measured order. From the stack with no layer, which wasn't the check's zero, they were 0.05 V off. The measured values were interpolated or scaled from other doses, and the other elements and quantities are unchecked at this one. Measured with Gd alone, in other stacks: about −0.35 V from a cap of unknown dose, though +0.11 V without the gate's silicon overlayer (Caraveo-Frescas et al., Applied Physics Letters, 2012).", "limits": "There is no silicon channel, gate metal or fixed charge, and the layer was put at the interface by hand. The potentials have no explicit long-range electrostatics. PET-MAD's energies favour large dipoles more than r²SCAN's do, so it probably exaggerates differences between layers. The slab's free faces can set its gap. The melt's height is fixed by an assumed volume for each oxide, which the added thickness mostly repeats.", "note": "This is one small glass. Its step scatters from glass to glass by 0.6 to 1.2 V, depending on the layer, so only the mean of many is a prediction. A state's shares are of its weight inside VASP's PAW spheres, and another division would give other shares.", "zero_of_the_shifts": "The blank only adds HfO₂ to HfO₂, which should shift nothing, yet its vacuum step lies 0.21 ± 0.05 V from that of the stack with no layer, for an unknown cause. So the zero of these shifts is unsure by about that much, and those from the blank were mostly more negative than the measured ones.", "threshold_shift_of_all_cells_V": {"mean": -0.266, "standard_error": 0.08, "cells": 127, "mean_from_the_stack_with_no_layer": -0.051}, "r2SCAN": {"vacuum_step_hafnia_less_silica_eV": -0.288, "slab_gap_eV": 3.866, "highest_filled_state_shares": {"Si": 0.0, "O": 0.88, "Hf": 0.09, "Gd": 0.03}, "lowest_empty_state_shares": {"Si": 0.02, "O": 0.17, "Hf": 0.79, "Gd": 0.02}, "threshold_shift_V": -1.257, "largest_force_left_eV_per_angstrom": 0.266, "dopants": {"Gd": {"effective_coordination_number": 5.05, "oxygen_bond_angstrom": 2.261, "share_of_its_oxygens_on_Si": 0.56, "share_of_its_oxygens_on_Hf": 0.56}}, "Si_O_Si_bridges": 40, "oxygens_on_one_Si": 16, "O_O_bonds": 0}, "structure_from_the_learned_potentials": {"cell_angstrom": [10.5, 10.5, 28.0], "elements": "Si O Si Si Si O O O O Si O O Si O O O O O Si O O Si O O Si Si O Si O Si O O O O Si O O Si O Si O O O Si Si O Si Si Si O Si O O O Si O O O O O O O O Si O O O O O Si O O O Hf Hf Hf Hf Hf Hf O Hf O Hf O O O O O Hf Hf O O O O Hf O O O Hf O O O O O Hf O O O O Hf Hf Hf Hf O O O O O O O O Hf O Hf O O O Hf O O O O Hf O O O O Hf O Hf O O Hf O Gd O O Gd O O Gd Gd O O", "tags": "1111011000111011111000110010011000100100011110010011110001100100001101111212212111112121222112222111121212112122121122111121122111221122222212221111111111", "positions_angstrom": [[7.4, 8.542, 11.868], [8.744, 9.415, 11.667], [6.979, 8.191, 14.238], [2.715, 7.94, 9.467], [8.864, 7.868, 6.506], [10.129, 0.832, 12.48], [2.424, 7.554, 11.04], [5.533, 2.681, 6.844], [7.373, 4.471, 6.204], [2.384, 2.802, 9.059], [3.252, 8.733, 16.121], [9.34, 4.155, 10.536], [5.137, 3.104, 13.318], [10.433, 10.126, 8.735], [3.357, 9.435, 9.524], [8.879, 1.106, 10.041], [9.458, 7.24, 10.4], [3.241, 1.655, 9.845], [8.115, 7.308, 9.547], [9.747, 3.645, 5.555], [7.304, 3.575, 8.648], [9.928, 2.061, 5.935], [5.893, 3.831, 14.526], [3.516, 6.762, 13.126], [4.35, 5.27, 8.964], [6.373, 3.944, 7.354], [3.172, 9.459, 12.917], [0.784, 9.171, 7.722], [3.167, 4.187, 8.844], [0.095, 1.965, 13.585], [1.184, 5.23, 11.358], [6.188, 0.344, 5.825], [8.029, 0.079, 7.67], [1.421, 7.861, 8.408], [0.354, 3.837, 11.08], [2.064, 2.247, 7.596], [4.922, 0.519, 8.178], [5.882, 1.266, 12.001], [10.311, 8.581, 6.586], [8.949, 4.845, 6.336], [3.718, 6.763, 9.043], [0.485, 3.161, 12.509], [6.439, 9.22, 13.005], [8.482, 4.551, 9.196], [4.171, 0.343, 9.593], [1.906, 10.106, 7.039], [2.13, 1.106, 6.463], [8.851, 0.528, 11.579], [5.07, 1.144, 6.678], [5.334, 5.141, 7.695], [2.536, 8.048, 12.673], [3.263, 6.295, 16.973], [5.244, 0.368, 10.83], [7.534, 5.801, 9.545], [7.746, 10.481, 6.065], [3.649, 1.097, 5.879], [9.071, 6.394, 5.831], [4.67, 5.126, 10.574], [3.749, 3.978, 13.255], [9.815, 1.931, 7.564], [0.899, 1.515, 5.464], [1.065, 7.831, 13.26], [9.45, 4.824, 7.894], [9.256, 0.728, 8.503], [8.181, 7.773, 7.991], [7.981, 8.925, 5.625], [1.424, 1.527, 14.43], [7.454, 1.059, 12.207], [8.751, 1.072, 5.348], [0.467, 5.276, 15.462], [6.929, 8.134, 10.386], [1.048, 3.009, 9.899], [5.566, 3.821, 18.706], [6.986, 9.187, 22.223], [4.934, 7.6, 16.912], [8.736, 6.603, 21.124], [5.234, 1.351, 21.122], [1.788, 7.893, 17.237], [5.234, 6.6, 21.126], [8.126, 5.944, 16.402], [6.956, 5.481, 18.146], [8.197, 8.586, 15.193], [6.842, 9.688, 18.617], [5.526, 5.564, 16.589], [1.733, 10.482, 22.593], [0.115, 8.925, 16.842], [10.489, 5.194, 20.645], [3.603, 3.637, 16.656], [10.486, 9.189, 22.224], [1.734, 6.601, 21.129], [10.482, 10.443, 20.64], [0.301, 6.481, 16.629], [1.763, 1.25, 19.002], [3.483, 10.438, 20.638], [10.485, 3.937, 22.226], [6.986, 2.464, 20.834], [1.733, 2.788, 22.65], [4.863, 9.097, 18.318], [8.88, 7.756, 16.895], [7.798, 3.676, 17.482], [0.018, 4.107, 16.547], [8.736, 8.038, 22.651], [8.613, 1.281, 19.109], [5.234, 10.479, 22.595], [6.937, 2.175, 18.428], [10.486, 7.72, 20.834], [9.863, 5.414, 14.29], [5.672, 7.749, 15.024], [8.733, 10.48, 22.599], [3.457, 0.11, 18.486], [8.736, 1.352, 21.124], [3.485, 9.187, 22.222], [10.463, 10.38, 18.42], [1.735, 8.041, 22.652], [6.876, 0.566, 17.254], [7.764, 7.288, 12.942], [6.987, 10.437, 20.638], [3.484, 7.713, 20.837], [6.893, 7.805, 17.631], [1.525, 6.621, 18.95], [5.227, 1.126, 19.089], [3.981, 4.948, 15.367], [10.484, 2.471, 20.831], [3.187, 5.348, 11.843], [10.393, 1.159, 17.054], [6.986, 7.714, 20.835], [8.732, 5.229, 22.596], [3.822, 4.778, 18.486], [8.856, 6.2, 18.884], [1.885, 9.28, 18.621], [5.235, 2.787, 22.648], [3.481, 5.186, 20.642], [0.232, 5.206, 18.496], [1.846, 4.027, 18.587], [6.982, 5.188, 20.64], [3.484, 2.464, 20.835], [5.233, 5.229, 22.598], [3.484, 3.936, 22.226], [8.736, 2.788, 22.652], [1.732, 1.353, 21.12], [9.342, 2.478, 14.419], [5.235, 8.039, 22.649], [6.985, 3.935, 22.224], [1.735, 5.23, 22.605], [10.027, 6.716, 12.426], [5.779, 2.908, 11.832], [5.13, 6.395, 18.959], [3.15, 0.141, 14.693], [4.952, 1.409, 13.448], [3.249, 0.937, 16.707], [1.558, 2.399, 16.956], [8.217, 4.014, 15.352], [8.783, 9.115, 18.524], [1.962, 5.14, 14.931]]}, "structure_after_r2SCAN": {"cell_angstrom": [10.5, 10.5, 28.0], "elements": "Si O Si Si Si O O O O Si O O Si O O O O O Si O O Si O O Si Si O Si O Si O O O O Si O O Si O Si O O O Si Si O Si Si Si O Si O O O Si O O O O O O O O Si O O O O O Si O O O Hf Hf Hf Hf Hf Hf O Hf O Hf O O O O O Hf Hf O O O O Hf O O O Hf O O O O O Hf O O O O Hf Hf Hf Hf O O O O O O O O Hf O Hf O O O Hf O O O O Hf O O O O Hf O Hf O O Hf O Gd O O Gd O O Gd Gd O O", "tags": "1111011000111011111000110010011000100100011110010011110001100100001101111212212111112121222112222111121212112122121122111121122111221122222212221111111111", "positions_angstrom": [[7.227, 8.732, 11.73], [8.664, 9.508, 11.621], [6.79, 8.554, 14.087], [2.726, 7.954, 9.448], [8.864, 7.868, 6.506], [10.107, 0.943, 12.409], [2.473, 7.592, 11.044], [5.533, 2.681, 6.844], [7.373, 4.471, 6.204], [2.384, 2.802, 9.059], [3.046, 9.064, 15.902], [9.299, 4.186, 10.503], [5.011, 3.271, 13.104], [10.433, 10.126, 8.735], [3.362, 9.442, 9.492], [8.854, 1.16, 10.0], [9.404, 7.329, 10.336], [3.205, 1.638, 9.845], [8.046, 7.34, 9.524], [9.747, 3.645, 5.555], [7.304, 3.575, 8.648], [9.928, 2.061, 5.935], [5.737, 4.102, 14.256], [3.499, 6.808, 13.146], [4.35, 5.27, 8.964], [6.373, 3.944, 7.354], [3.312, 9.578, 12.708], [0.784, 9.171, 7.722], [3.167, 4.187, 8.844], [-0.005, 2.156, 13.467], [1.132, 5.397, 11.207], [6.188, 0.344, 5.825], [8.029, 0.079, 7.67], [1.421, 7.861, 8.408], [0.334, 3.987, 11.003], [2.064, 2.247, 7.596], [4.922, 0.519, 8.178], [5.861, 1.329, 11.964], [10.311, 8.581, 6.586], [8.949, 4.845, 6.336], [3.718, 6.763, 9.043], [0.507, 3.304, 12.412], [6.303, 9.557, 12.794], [8.454, 4.581, 9.188], [4.167, 0.351, 9.59], [1.906, 10.106, 7.039], [2.13, 1.106, 6.463], [8.811, 0.637, 11.547], [5.07, 1.144, 6.678], [5.334, 5.141, 7.695], [2.628, 8.174, 12.664], [3.049, 6.623, 16.673], [5.271, 0.409, 10.776], [7.488, 5.828, 9.534], [7.746, 10.481, 6.065], [3.649, 1.097, 5.879], [9.071, 6.394, 5.831], [4.659, 5.173, 10.575], [3.578, 4.06, 13.022], [9.815, 1.931, 7.564], [0.899, 1.515, 5.464], [1.152, 8.084, 13.275], [9.45, 4.824, 7.894], [9.256, 0.728, 8.503], [8.181, 7.773, 7.991], [7.981, 8.925, 5.625], [1.316, 1.731, 14.307], [7.45, 1.242, 12.16], [8.751, 1.072, 5.348], [0.277, 5.535, 15.216], [6.85, 8.239, 10.252], [1.042, 3.101, 9.858], [5.325, 4.227, 18.396], [6.724, 9.581, 21.876], [4.704, 7.961, 16.702], [8.474, 6.997, 20.777], [4.972, 1.746, 20.774], [1.555, 8.213, 16.961], [4.972, 6.995, 20.778], [7.914, 6.316, 16.072], [6.711, 5.845, 17.819], [8.07, 8.943, 14.949], [6.649, 10.092, 18.29], [5.344, 5.964, 16.225], [1.471, 10.876, 22.245], [-0.111, 9.222, 16.585], [10.227, 5.589, 20.298], [3.465, 3.989, 16.416], [10.223, 9.584, 21.877], [1.472, 6.996, 20.781], [10.219, 10.838, 20.293], [0.127, 6.792, 16.306], [1.532, 1.601, 18.669], [3.221, 10.833, 20.29], [10.223, 4.332, 21.879], [6.724, 2.858, 20.487], [1.47, 3.182, 22.302], [4.668, 9.472, 18.066], [8.666, 8.078, 16.676], [7.534, 4.06, 17.172], [-0.272, 4.428, 16.308], [8.474, 8.433, 22.304], [8.303, 1.659, 18.768], [4.972, 10.874, 22.247], [6.648, 2.557, 18.083], [10.224, 8.114, 20.486], [9.708, 5.678, 14.008], [5.443, 8.266, 14.85], [8.471, 10.875, 22.251], [3.237, 0.439, 18.204], [8.474, 1.746, 20.776], [3.223, 9.582, 21.875], [10.256, 10.71, 18.107], [1.472, 8.436, 22.305], [6.598, 0.954, 16.896], [7.476, 7.512, 12.845], [6.725, 10.832, 20.291], [3.222, 8.108, 20.489], [6.676, 8.176, 17.344], [1.268, 6.978, 18.635], [4.968, 1.52, 18.76], [3.815, 5.269, 15.094], [10.222, 2.866, 20.484], [3.088, 5.506, 11.709], [10.159, 1.478, 16.751], [6.724, 8.108, 20.488], [8.47, 5.624, 22.248], [3.56, 5.141, 18.196], [8.624, 6.594, 18.529], [1.663, 9.627, 18.31], [4.973, 3.182, 22.301], [3.219, 5.581, 20.295], [-0.013, 5.542, 18.195], [1.603, 4.404, 18.266], [6.72, 5.582, 20.293], [3.222, 2.859, 20.487], [4.971, 5.623, 22.251], [3.221, 4.33, 21.878], [8.474, 3.183, 22.304], [1.47, 1.748, 20.773], [9.203, 2.73, 14.183], [4.973, 8.433, 22.301], [6.723, 4.33, 21.876], [1.472, 5.625, 22.258], [9.913, 7.203, 12.434], [5.686, 2.958, 11.652], [4.875, 6.77, 18.61], [3.066, 0.36, 14.502], [4.901, 1.577, 13.368], [3.136, 1.297, 16.451], [1.373, 2.717, 16.622], [8.015, 4.33, 15.043], [8.552, 9.502, 18.233], [1.764, 5.282, 14.703]]}, "run_times": ["melt and quench of 2 cells with the learned potential PET-MAD, 64 runs (154 atoms): 1,945 to 4,539 s each on 4 vCPUs (AMD EPYC, Intel Xeon).", "r²SCAN relaxation in VASP, 128 runs (154 atoms): 628 to 22,147 s each on 16 vCPUs (AMD EPYC, Intel Xeon).", "HSE06 single point in VASP, 4 runs (154 atoms): 990 to 1,889 s each on 16 vCPUs (AMD EPYC)."]}